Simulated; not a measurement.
{"formula": "Y4SnSe2S", "space_group": "Imma", "property": "plasma frequency and Fermi velocity", "method": {"name": "r²SCAN+rVV10", "program": "The DFT code and BoltzTraP2 26.3.1", "known_error": "In our tests on 28 metals, its plasma frequencies missed the measured ones by 13% in the median and were mostly too high, most of all in the magnets Fe and FeSn, at 1.7 and 2.6 times the measured."}, "notes": ["BoltzTraP2 interpolated the bands from 1530 irreducible k-points. The sums over the Fermi surface are at 300 K, without spin–orbit coupling. The plasma frequency is Drude's, unscreened. All electrons are taken to have one mean free path λ, which isn't calculated. Correlations that make electrons heavier are left out."], "values": {"plasma_frequency_eV": 3.39, "rms_fermi_velocity_1e5_m_per_s": 5.83, "resistivity_times_mean_free_path_1e-16_ohm_m2": 26.5, "lowest_plasma_frequency_eV": 3.18, "highest_plasma_frequency_eV": 3.57, "resistivity_times_mean_free_path_along_best_axis_1e-16_ohm_m2": 23.3, "resistivity_times_mean_free_path_along_worst_axis_1e-16_ohm_m2": 29.4}, "structure": {"cell": {"a": 8.217, "b": 8.244, "c": 11.648}, "sites": [["Y", "8h", 0, 0.012, 0.748], ["Y", "8i", 0.244, 0.25, 0.5053], ["Sn", "4a", 0, 0, 0], ["Se", "4b", 0, 0, 0.5], ["Se", "4c", 0.25, 0.25, 0.25], ["S", "4d", 0.25, 0.25, 0.75]], "relaxed_in": "r²SCAN+rVV10", "starting_structure": "a calculated one from the Alexandria database"}, "ground_state": {"method": "r²SCAN+rVV10", "program": "dft", "energy_above_hull_meV_per_atom": 47, "magnetic_order": "none"}, "notes_on_the_results": {"notes": ["The plasma frequency is 3.57 eV along a, 3.40 along c and 3.18 along b, with a root mean square of 3.39. On their own k-mesh, these sums have 0.32 states per eV and atom at the Fermi level.", "The resistivity times λ is 23.3 × 10⁻¹⁶ Ω m² along a, 27.6 along c and 29.4 along b, with a harmonic mean of 26.5."]}, "run_times": {"this_property": ["r²SCAN+rVV10 single point with band energies, 9 runs (16 atoms, 5×5×5 k-mesh): from 12 s (bands at 95 k-points) to 2.6 min (bands at 1,530 k-points) on 16 vCPUs, summing to 6.3 min.", "BoltzTraP2, band interpolation and Boltzmann transport, 5 runs (16 atoms, 6 bands): from 4 s (38 irreducible k-points) to 16 s (1,530 irreducible k-points) on 4 vCPUs (AMD EPYC), summing to 36 s.", "Together these used 1.7 vCPU-hours."]}}